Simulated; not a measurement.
{"series": "CH2C(CH2)C(CH2)CH2* → CH2C(CH)C(CH2)CH2* + H*, on the clean faces of conductors", "what_changes": "the face", "about": "These values are gathered from the members' own records, and the series may have further members that aren't given here. A pair of members is compared in the methods that have both. The methods disagree on it if two put it in opposite orders, each by more than any stated margin, and it's otherwise too close to tell if one is within that margin. Signs are counted likewise. A percentage is null where the mean size is within the margin. Agreement between methods doesn't show that they're right.", "quantities": [{"quantity": "the reaction's energy, in eV", "methods_and_checks": ["Plane-wave PAW DFT. rev-vdW-DF2 made the structures and vibrations, from starts that learned potentials proposed, and r²SCAN+rVV10, optB88-vdW and RPBE are single points on those structures. optB88-vdW is close kin to rev-vdW-DF2, so their agreement shows little, and RPBE has no dispersion, so it binds large fragments too weakly. A star marks what is adsorbed. Each fragment is alone in its cell on a clean face, where a film that grows is crowded and rough. Energies are electronic, with no zero-point energy unless they say so. Against 9 binding energies of H, O and small molecules on Ru, Rh and Ir, derived from measurements, the mean absolute error was 0.33 eV (29% of the mean size) in rev-vdW-DF2, 0.49 (43%) in r²SCAN+rVV10, 0.33 (29%) in optB88-vdW and 0.29 (25%) in RPBE. In rev-vdW-DF2, all of them were too strong. RPBE's error is mostly that of NH₃ and two alkanes, which it binds too weakly or not at all. In rev-vdW-DF2, 7 differences between them of over 0.2 eV (0.61 on average) were 25% off, and 100% had the right sign. So rev-vdW-DF2 missed our pass mark (0.2 eV and 25%, with differences under 50% off and 85% right in sign). Trends between faces are barely tested. No measured case had a halogen, a precursor or a large ligand, or was on Mo or a compound."], "members": [{"member": "CsCl-type RuSi(110)", "rev-vdW-DF2": 0.5, "r²SCAN+rVV10": 0.32, "optB88-vdW": 0.64, "RPBE": 0.75}, {"member": "RuAl(100)", "rev-vdW-DF2": 1.34, "r²SCAN+rVV10": 1.56, "optB88-vdW": 1.24, "RPBE": 1.3}], "agreement": {"margin": 0.05, "all methods but RPBE": {"on_each_member's_sign": {"agree": 2, "disagree": 0}, "on_each_pair's_order": {"agree": 1, "disagree": 0}}, "all methods": {"on_each_member's_sign": {"agree": 2, "disagree": 0}, "on_each_pair's_order": {"agree": 1, "disagree": 0}}, "r²SCAN+rVV10 against rev-vdW-DF2": {"on_each_member's_sign": {"agree": 2, "disagree": 0}, "on_each_pair's_order": {"agree": 1, "disagree": 0}, "mean_difference": 0.02, "mean_absolute_difference_as_percent_of_the_mean_size": 21.7, "mean_absolute_difference_in_changes_between_members_as_percent_of_their_mean_size": 47.6}, "optB88-vdW against rev-vdW-DF2": {"on_each_member's_sign": {"agree": 2, "disagree": 0}, "on_each_pair's_order": {"agree": 1, "disagree": 0}, "mean_difference": 0.02, "mean_absolute_difference_as_percent_of_the_mean_size": 13.0, "mean_absolute_difference_in_changes_between_members_as_percent_of_their_mean_size": 28.6}, "RPBE against rev-vdW-DF2": {"on_each_member's_sign": {"agree": 2, "disagree": 0}, "on_each_pair's_order": {"agree": 1, "disagree": 0}, "mean_difference": 0.105, "mean_absolute_difference_as_percent_of_the_mean_size": 15.8, "mean_absolute_difference_in_changes_between_members_as_percent_of_their_mean_size": 34.5}}}, {"quantity": "the barrier, as the rise from the reactants to the highest of them, the top and the products, in eV", "methods_and_checks": ["Plane-wave PAW DFT. rev-vdW-DF2 made the structures and vibrations, from starts that learned potentials proposed, and r²SCAN+rVV10, optB88-vdW and RPBE are single points on those structures. optB88-vdW is close kin to rev-vdW-DF2, so their agreement shows little, and RPBE has no dispersion, so it binds large fragments too weakly. A star marks what is adsorbed. Each fragment is alone in its cell on a clean face, where a film that grows is crowded and rough. Energies are electronic, with no zero-point energy unless they say so. Against 15 barriers of small molecules on Ru, Rh, Ir and NiAl, derived from measurements (three are those of functionals that match molecular beams, one of them RPBE), the mean absolute error was 0.41 eV (46% of the mean size) in rev-vdW-DF2, 0.50 (55%) in r²SCAN+rVV10, 0.35 (39%) in optB88-vdW and 0.16 (18%) in RPBE. On average rev-vdW-DF2 put the 7 from the gas 0.56 eV (77%) too low, the 5 splittings on the surface 0.29 eV (31%) too low and the 3 recombinations 0.28 eV (22%) too high. In rev-vdW-DF2, 29 differences between them of over 0.2 eV (0.87 on average) were 58% off, and 86% had the right sign. So rev-vdW-DF2 missed our pass mark (0.2 eV and 25%, with differences under 50% off and 85% right in sign). RPBE met it. Trends between faces are barely tested. No measured case had a halogen, a precursor or a large ligand, or was on Mo or a silicide."], "members": [{"member": "CsCl-type RuSi(110)", "rev-vdW-DF2": 0.95, "r²SCAN+rVV10": 0.89, "optB88-vdW": 1.03, "RPBE": 1.11}, {"member": "RuAl(100)", "rev-vdW-DF2": 1.84, "r²SCAN+rVV10": 1.9, "optB88-vdW": 1.89, "RPBE": 1.95}], "agreement": {"margin": 0.05, "all methods but RPBE": {"on_each_member's_sign": {"agree": 2, "disagree": 0}, "on_each_pair's_order": {"agree": 1, "disagree": 0}}, "all methods": {"on_each_member's_sign": {"agree": 2, "disagree": 0}, "on_each_pair's_order": {"agree": 1, "disagree": 0}}, "r²SCAN+rVV10 against rev-vdW-DF2": {"on_each_member's_sign": {"agree": 2, "disagree": 0}, "on_each_pair's_order": {"agree": 1, "disagree": 0}, "mean_difference": 0.0, "mean_absolute_difference_as_percent_of_the_mean_size": 4.3, "mean_absolute_difference_in_changes_between_members_as_percent_of_their_mean_size": 13.5}, "optB88-vdW against rev-vdW-DF2": {"on_each_member's_sign": {"agree": 2, "disagree": 0}, "on_each_pair's_order": {"agree": 1, "disagree": 0}, "mean_difference": 0.065, "mean_absolute_difference_as_percent_of_the_mean_size": 4.7, "mean_absolute_difference_in_changes_between_members_as_percent_of_their_mean_size": 3.4}, "RPBE against rev-vdW-DF2": {"on_each_member's_sign": {"agree": 2, "disagree": 0}, "on_each_pair's_order": {"agree": 1, "disagree": 0}, "mean_difference": 0.135, "mean_absolute_difference_as_percent_of_the_mean_size": 9.7, "mean_absolute_difference_in_changes_between_members_as_percent_of_their_mean_size": 5.6}}}]}